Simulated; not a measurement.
{"formula": "LaY3In2", "space_group": "Pmc2_1", "property": "magnetic moments under pressure", "method": {"name": "r²SCAN, from cells of slightly less and more volume with the shape and atoms relaxed, at 0 K", "program": "dft", "known_error": "In our tests of r²SCAN on three strongly magnetic metals, the net moment's fall with pressure was within 12% of the measured one in two of them, but three times too small in YFe₂, and in 29 crystals whose d ln m/d ln V was 1 or more, another meta-GGA found no magnetic order in half, and typically differed by a factor of two in the rest."}, "notes": ["The remaining notes are on the crystal's structure and ground state.", "r²SCAN can give a metal moments that are too large, or that the real one lacks, and can choose the wrong order."], "caution": "Some of these results are doubtful; see the notes after them.", "structure": {"cell": {"a": 5.452, "b": 9.486, "c": 6.851}, "sites": [["La", "2a", 0, 0.01, 0], ["Y", "2a", 0, 0.3357, 0.2663], ["Y", "2b", 0.5, 0.1692, 0.7396], ["Y", "2b", 0.5, 0.4873, 0.0046], ["In", "2a", 0, 0.3397, 0.7563], ["In", "2b", 0.5, 0.1737, 0.2498]], "relaxed_in": "r²SCAN", "starting_structure": "a calculated one from the Alexandria database"}, "values": {"log_moment_slope_with_log_volume": 0.15, "hydrostatic_bulk_modulus_GPa": 50.0}, "ground_state": {"method": "r²SCAN", "program": "dft", "energy_above_hull_meV_per_atom": 14, "magnetic_order": "ferromagnetic"}, "notes_on_the_results": {"notes": ["With 2% less and more volume (steps of 0.02 in ln V), and the shape and atoms relaxed, in the same magnetic order, the pressure changes by +1.04 and −0.96 GPa, which is a bulk modulus of 50.0 GPa. Each 1% of volume changes a by 0.23%, b by 0.36% and c by 0.42%.", "The integral of the spin density's size, which is 0.35 μB per atom, changes by −0.31% when squeezed and by +0.31% when stretched, so d ln m/d ln V is 0.15. The net moment changes by +0.007 and −0.008 μB per formula unit.", "Its elastic constants didn't settle whether the structure is mechanically stable, and these results are for it with its symmetry kept.", "The remaining notes are on the crystal's structure and ground state.", "The crystal's relaxation moved far from the starting structure."]}, "run_times": {"this_property": ["r²SCAN relaxation in a fixed cell, 8 runs (12 atoms, 240 k-points, spin-polarised): from 94 s (4 steps) to 5.5 min (5 steps) on 16 vCPUs, summing to 29 min."]}}